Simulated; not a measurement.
{"fragment": "SiHI2", "formula": "SiHI2", "covered_by": "Me-amd*, 3 in the cell, or 1.9 a nm²", "abbreviations": {"Me-amd": "N,N'-dimethylacetamidinate, C4H9N2"}, "face": "NiSi(111)", "about": "Part of a network of reactions for the thermal atomic layer deposition of NiSi on itself. The slab was cut from the crystal at rev-vdW-DF2's lattice (a = 5.156, b = 3.364, c = 5.600 Å), and is 8.2 Å thick, with its lowest 57% of atoms held and Ni and Si outermost. In rev-vdW-DF2 it had the lowest surface energy, by only 1 to 3%, of 39 endings of 9 low-index faces that aren't polar, each in its smallest cell, at chemical potentials midway between those of the film's equilibria with its two neighbouring solids. In rev-vdW-DF2's tests of this slab with Cl, CO and an adatom, a finer k-mesh than the energies' moved an energy of adsorption by up to 0.01 eV (0.8%), a wider cell (where the site was the same) by 0.009 eV (0.7%), and more held layers by 0.03 eV (2.3%), where the percentages are of those energies' mean size.", "method": "Plane-wave PAW DFT in our DFT code. rev-vdW-DF2 made the structures and vibrations, from starts that learned potentials proposed, and r²SCAN+rVV10, optB88-vdW and RPBE are single points on those structures. optB88-vdW is close kin to rev-vdW-DF2, so their agreement shows little. RPBE has no dispersion, so it binds large fragments too weakly, to the slab and to each other. A star marks what is adsorbed. Energies are electronic, with no zero-point energy unless they say so. PET-MAD ran with D3 dispersion. The slab is Ni56Si64, with its lowest 68 atoms held, in a cell of 1.54 nm² by 25 Å, with a dipole correction. Its k-mesh is 2×2 shifted for structures and 3×3 shifted for energies, which are extrapolated from a Gaussian smearing of 0.2 eV. Each energy had a search for lower electronic states. rev-vdW-DF2's also tested for a magnet, and the other methods have spin only where it found one. In a bond or a structure the slab's atoms are marked (s) and the layer's (l), and z is from the slab's highest atom under the layer alone. Atoms count as bonded within 1.22 times the sum of their covalent radii plus 0.1 Å, and hollows of different stacking aren't told apart. Wavenumbers are with the slab held still, so by the reduced mass the stretch of a bond to one of its atoms is too low, by up to about half where that atom is much the lighter. The layer is held still too, so the stretch of a heavy atom's bond to one of its light atoms can be several times too low. The layer's copies are spectators, and whatever the equation names is added to them. Every structure has that same count, which stay whole on the slab but are arranged anew, and its energy is taken against the layer alone, as its own search arranged it, which needn't be the lowest way. What is added can squeeze the spectators into the rest of a small cell, which can cost more than on a wide face at this coverage. Only a metal atom that is added, bare or in a complex, may bond to spectators, and not if one of its ligands is their like. Any other bond to one counts as another species, and so as another step. Whether such a layer would form, or last at a process's temperature, isn't tested here.", "the_layer_alone_in_rev-vdW-DF2": {"copies_by_their_bonds": {"C to 1 Si; N to 1 Si (×2)": 2, "N to 1 Si (×2)": 1}}, "known_errors": ["Against 9 binding energies of H, O and small molecules on Ru, Rh and Ir, derived from measurements, the mean absolute error was 0.33 eV (29% of the mean size) in rev-vdW-DF2, 0.49 (43%) in r²SCAN+rVV10, 0.33 (29%) in optB88-vdW and 0.29 (25%) in RPBE. In rev-vdW-DF2, all of them were too strong. RPBE's error is mostly that of NH₃ and two alkanes, which it binds too weakly or not at all. In rev-vdW-DF2, 7 differences between them of over 0.2 eV (0.61 on average) were 25% off, and 100% had the right sign. So rev-vdW-DF2 missed our pass mark (0.2 eV and 25%, with differences under 50% off and 85% right in sign). Trends between faces are barely tested. No measured case had a halogen, a precursor or a large ligand, or was on Mo or a compound.", "That check is of clean faces. Among spectators only two values were checked, water's binding among O on Ru and CO's barrier to burning among O on Rh (with 0.44 of a layer, against the measured 0.5), and the mean absolute error was 0.18 eV (20% of the mean size) in rev-vdW-DF2, 0.33 (37%) in r²SCAN+rVV10, 0.18 (21%) in optB88-vdW and 0.27 (30%) in RPBE. These are too few for a pass.", "A lower arrangement may exist. A fragment that is no step's reactant has seldom had such a start.", "Of 161 random states and tops on covered faces, a search twice as long from another seed found one lower by over 0.1 eV for 29 (18%), by 1.12 eV at most, and only a higher one for 25. It found one for 1 of the 2 that had none.", "In 14 random cases with no spin in the narrower cells, VASP's r²SCAN+rVV10 gave the saddles' heights over their two ends within 0.008 eV of this program's on average (1.0% of their mean size), and 0.04 eV at worst."], "search": "The learned potential PET-MAD relaxed 120 starts, and then 96 changes to the lowest. Some were set aside, as it broke up (23 starts). Another learned potential relaxed the lowest again. DFT relaxed 4 of the proposed structures.", "reaction": "2 HI(g) + SiH4(g) → SiHI2* + 2.5 H2(g)", "its_energy_eV": {"covered": {"rev-vdW-DF2": -2.7, "r²SCAN+rVV10": -2.74, "optB88-vdW": -2.82, "RPBE": -1.76, "range": "1.06 eV, 42% of their mean size (0.12 eV without RPBE)", "signs": "agree"}, "clean": {"rev-vdW-DF2": -2.79, "r²SCAN+rVV10": -2.93, "optB88-vdW": -2.8, "RPBE": -1.67}}, "rise_from_the_clean_face_eV": {"rev-vdW-DF2": 0.09, "r²SCAN+rVV10": 0.19, "optB88-vdW": -0.02, "RPBE": -0.1, "range": "0.29 eV, of values near zero (0.21 eV without RPBE)", "signs": "differ, but only by RPBE's"}, "in_rev-vdW-DF2": {"bonded": "Si to 1 Ni and 1 Si", "bonded_on_the_clean_face": "Si to 1 Ni; I to 1 Si", "bonds_to_the_slab_Å": {"Si2–Ni(s)": [2.35], "Si2–Si(s)": [2.45]}, "own_bonds_Å": {"I1–Si2": 2.66, "Si2–H3": 1.5, "Si2–I4": 2.61}, "bader_charge_e": -0.46, "bader_charges_e": {"I1": -0.49, "Si2": 1.19, "H3": -0.62, "I4": -0.52}, "work_function_eV": {"the_layer_alone": 3.22, "with_it": 3.3}, "wavenumbers_cm-1": "23 33 37 41 58 69 190 240 289 656 698 2073", "to_the_nearest_spectators_Å": ["H3–H(l) 2.23", "I4–H(l) 3.19", "I1–H(l) 3.60"], "structure_Å": "I1 0.00 0.00 3.01; Si2 1.04 -2.20 1.93; H3 0.20 -3.04 2.83; I4 3.25 -2.84 3.17; Ni(s) 0.71 -3.03 -0.24; Si(s) 2.00 -1.06 -0.02; H(l) -0.37 -5.11 3.44; H(l) 3.55 0.32 2.89; H(l) -2.53 -2.55 2.95"}, "notes": ["Some of the clean face's values are from a cell of another width."], "doubts": ["Some of these results are doubtful; see the notes after them."], "notes_on_the_results": {"doubts": ["In rev-vdW-DF2 1 of 5 starts of SiHI2* on the clean face didn't stay as they were. The lowest of those became SiI2* + H*, 0.13 eV below the given state, which may be short-lived."]}, "run_times": ["a search for a fragment's layers with the learned potential PET-MAD (240 atoms): 5,788 s on 16 vCPUs (AMD EPYC).", "anneals by molecular dynamics, and relaxations with a learned potential, and not DFT (165 atoms): 123 s on one shared H100.", "relaxations with a learned potential, and not DFT, 2 runs (165 to 169 atoms): 1 to 2 s each on one shared H100.", "rev-vdW-DF2 relaxation of a slab in our DFT code, 9 runs (165 to 169 atoms): 231 to 747 s each on 16 vCPUs (AMD EPYC, Intel Xeon).", "rev-vdW-DF2 single point on a slab in our DFT code, with a search for lower electronic states, 5 runs (165 to 169 atoms): 68 to 1,123 s each on 16 vCPUs (AMD EPYC, Intel Xeon).", "a search for a fragment's poses with the learned potential PET-MAD (124 atoms): 682 s on 16 vCPUs (AMD EPYC).", "a search for a fragment's poses among spectators with the learned potential PET-MAD (169 atoms): 1,751 s on 16 vCPUs (Intel Xeon).", "r²SCAN+rVV10 single point on a slab in our DFT code, with a search for lower electronic states, 2 runs (165 to 169 atoms): 313 to 362 s each on 16 vCPUs (AMD EPYC, Intel Xeon).", "optB88-vdW single point on a slab in our DFT code, with a search for lower electronic states, 2 runs (165 to 169 atoms): 99 to 102 s each on 16 vCPUs (AMD EPYC).", "RPBE single point on a slab in our DFT code, with a search for lower electronic states, 2 runs (165 to 169 atoms): 69 to 212 s each on 16 vCPUs (AMD EPYC, Intel Xeon).", "rev-vdW-DF2 force constants of an adsorbate by finite differences in our DFT code (169 atoms): 583 s on 16 vCPUs (AMD EPYC)."]}